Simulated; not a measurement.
{"material": "Au(001) on B-ended HfB₂(0001) (aluminium diboride structure)", "family": "metal films on borides", "design": {"metal": "Au(001)", "substrate": "HfB2(0001):B"}, "interface": "Au(001) on B-ended HfB₂(0001) (aluminium diboride structure)", "metal_structure": "fcc", "model": "A clean film on a clean face, at 0 K. It is strained to a common cell with at least six of its atoms to a layer, and never to a smaller one or a multiple of that, even where the two lattices match, so it usually meets the face at many different sites. The work of adhesion is the work to part them, or twice the metal's surface energy if that is less. The contact angle follows from it by the Young–Dupré equation.", "method": "r²SCAN+rVV10 with PAW at 450 eV, in the DFT code. The learned potential PET-MAD searched for the face's reconstruction and the film's placing, and DFT relaxed the lowest that it found, with the ceramic's lower half held and the film's outer layers rigid. There is no dipole correction. Each material's crystal and surface energy, and an insulator's band edges, were calculated once beforehand, and aren't among this design's timed runs.", "check_against_measurements": {"summary": "The work of adhesion was compared with published wetting, mostly read at second hand (Samsonov 1973, Passerone 2006 and 2007, and others). Nearly all is of liquid drops, whose works were divided by 0.78, the median ratio of the liquids' measured tensions to the calculated surface energies. On 18 pairs, changes were 1.21 J/m² off, against 1.36 for predicting none. All 18 were calculated to wet fully, though 13 were measured at over 90°, perhaps on oxidised faces. Each value is then twice the metal's surface energy, whatever the substrate. With one disputed pair, Cu on TiB₂, the method is no better than predicting no change. The height is unchecked. Those pairs are all on TiB₂, ZrB₂ and HfB₂, so the other borides are unchecked, as are films of Sb, Bi and compounds.", "properties": {"work of adhesion": {"bar": "missed, with an error in a change of 1.21 J/m² where at most 0.45 was allowed, and 55% of signs right where 80% were needed", "least_change_taken_as_resolved": "1.3 J/m²"}}}, "known_limit": "The work to part is the strained film's, while the metal's surface energy is the unstrained one. The contact angle, the cap on the work of adhesion and any interface energy therefore mix the two, and may be biased where the strain changes the film's area by over 5%, as it does in this cell. The size of that bias wasn't calculated.", "work_of_adhesion_J_per_m2": 2.79, "work_to_part_J_per_m2": 2.95, "work_to_part_before_sides_relax_J_per_m2": 3.03, "work_to_part_by_PET_MAD_J_per_m2": 2.08, "given_back_as_sides_relax_J_per_m2": {"film": 0.01, "ceramic": 0.07}, "contact_angle_degrees": 0, "metal_surface_energy_J_per_m2": 1.39, "ceramic_surface_energy_mean_of_both_faces_J_per_m2": 4.41, "first_layer_above_highest_ceramic_atom_angstrom": 2.1, "first_layer_to_nearest_ceramic_atom": {"Au–Hf": {"least_angstrom": 4.07, "mean_angstrom": 4.08, "film_atoms": 10, "film_atoms_near_the_least": 10, "near_means_within_angstrom": 0.35}, "Au–B": {"least_angstrom": 2.24, "mean_angstrom": 2.26, "film_atoms": 10, "film_atoms_near_the_least": 10, "near_means_within_angstrom": 0.35}}, "in_the_top_angstrom_of_a_cell_of_the_bare_face": "2 B", "area_angstrom2": 76.5, "film_principal_strains": [-0.0277, -0.0644], "angle_as_laid_between_film_shortest_in_plane_bond_and_face_shortest_repeat_degrees": 0.0, "k_mesh": [5, 2, 1], "structure_relaxed_by_PET_MAD": {"cell_angstrom": [[0.0, 5.425, 0.0], [-14.096, 2.713, 0.0], [0.0, 0.0, 28.28]], "elements": ["Hf", "Hf", "Hf", "Hf", "Hf", "Hf", "Hf", "Hf", "Hf", "B", "B", "B", "B", "B", "B", "B", "B", "B", "B", "B", "B", "B", "B", "B", "B", "B", "B", "Hf", "Hf", "Hf", "Hf", "Hf", "Hf", "Hf", "Hf", "Hf", "B", "B", "B", "B", "B", "B", "B", "B", "B", "B", "B", "B", "B", "B", "B", "B", "B", "B", "Hf", "Hf", "Hf", "Hf", "Hf", "Hf", "Hf", "Hf", "Hf", "B", "B", "B", "B", "B", "B", "B", "B", "B", "B", "B", "B", "B", "B", "B", "B", "B", "B", "Au", "Au", "Au", "Au", "Au", "Au", "Au", "Au", "Au", "Au", "Au", "Au", "Au", "Au", "Au", "Au", "Au", "Au", "Au", "Au", "Au", "Au", "Au", "Au", "Au", "Au", "Au", "Au", "Au", "Au", "Au", "Au", "Au", "Au", "Au", "Au", "Au", "Au", "Au", "Au"], "positions_angstrom": [[-10.963, 2.713, 5.5], [-12.529, 5.426, 5.5], [-7.831, 2.713, 5.5], [-9.397, 5.426, 5.5], [-4.698, 2.713, 5.5], [-6.264, 5.426, 5.5], [-14.095, 2.713, 5.5], [-1.566, 2.713, 5.5], [-3.132, 5.426, 5.5], [-10.962, 4.521, 7.176], [-12.529, 7.234, 7.176], [-7.83, 4.521, 7.176], [-9.396, 1.808, 7.176], [-4.698, 4.521, 7.176], [-6.264, 1.808, 7.176], [-14.095, 4.521, 7.176], [-1.566, 4.521, 7.176], [-3.132, 1.808, 7.176], [-9.398, 3.617, 7.176], [-10.964, 6.33, 7.176], [-6.265, 3.617, 7.176], [-7.831, 6.33, 7.176], [-3.133, 3.617, 7.176], [-4.699, 0.905, 7.176], [-12.53, 3.617, 7.176], [-0.0, 3.617, 7.176], [-1.567, 0.905, 7.176], [-10.963, 2.713, 8.914], [-12.529, 5.425, 8.914], [-7.831, 2.713, 8.914], [-9.397, 5.425, 8.914], [-4.698, 2.713, 8.914], [-6.265, 5.425, 8.914], [0.0, 0.0, 8.914], [-1.566, 2.713, 8.914], [-3.132, 5.425, 8.914], [-10.96, 4.52, 10.657], [-12.526, 7.234, 10.658], [-7.828, 4.519, 10.659], [-9.393, 1.809, 10.664], [-4.698, 4.519, 10.658], [-6.264, 1.809, 10.666], [0.001, 1.808, 10.656], [-1.564, 4.52, 10.656], [-3.133, 1.809, 10.66], [-9.393, 3.616, 10.664], [-10.96, 6.331, 10.656], [-6.264, 3.616, 10.665], [-7.828, 6.332, 10.658], [-3.133, 3.616, 10.66], [-4.698, 0.906, 10.658], [-12.526, 3.617, 10.658], [0.001, 3.617, 10.656], [-1.564, 0.905, 10.656], [-10.964, 2.715, 12.401], [-12.523, 5.428, 12.391], [-7.829, 2.716, 12.416], [-9.39, 5.428, 12.399], [-4.693, 2.715, 12.408], [-6.264, 5.428, 12.403], [-0.002, 0.002, 12.392], [-1.56, 2.715, 12.394], [-3.134, 5.428, 12.394], [-10.963, 4.53, 14.048], [-12.528, 7.23, 14.077], [-7.829, 4.534, 14.056], [-9.399, 7.222, 14.114], [-4.694, 4.532, 14.05], [-6.259, 1.796, 14.127], [-14.092, 4.522, 14.062], [-1.562, 4.525, 14.053], [-3.126, 1.801, 14.094], [-9.4, 3.631, 14.114], [-10.961, 6.322, 14.049], [-6.258, 3.632, 14.126], [-7.827, 6.32, 14.056], [-3.124, 3.626, 14.094], [-4.694, 0.895, 14.052], [-12.529, 3.623, 14.078], [0.005, 3.618, 14.062], [-1.562, 0.901, 14.055], [-10.537, 6.793, 16.21], [-10.537, 9.509, 16.21], [-13.382, 9.504, 16.188], [-16.248, 9.505, 16.194], [-19.068, 9.509, 16.228], [-21.844, 9.506, 16.25], [-13.381, 6.79, 16.189], [-16.246, 6.793, 16.195], [-19.065, 12.227, 16.232], [-21.842, 12.229, 16.253], [-9.172, 5.448, 18.514], [-9.18, 8.16, 18.464], [-12.004, 8.159, 18.453], [-14.819, 8.158, 18.459], [-17.629, 8.16, 18.492], [-20.444, 8.161, 18.525], [-11.983, 10.871, 18.473], [-14.795, 10.871, 18.452], [-17.614, 10.872, 18.455], [-20.442, 10.873, 18.469], [-10.58, 6.815, 20.73], [-10.58, 9.528, 20.73], [-13.399, 9.528, 20.73], [-16.218, 9.528, 20.73], [-19.037, 9.528, 20.73], [-21.856, 9.528, 20.73], [-13.399, 6.815, 20.73], [-16.218, 6.815, 20.73], [-19.037, 12.24, 20.73], [-21.856, 12.24, 20.73], [-9.17, 5.458, 22.78], [-9.17, 8.171, 22.78], [-11.989, 8.171, 22.78], [-14.808, 8.171, 22.78], [-17.628, 8.171, 22.78], [-20.447, 8.171, 22.78], [-11.989, 10.884, 22.78], [-14.808, 10.884, 22.78], [-17.628, 10.884, 22.78], [-20.447, 10.884, 22.78]]}, "structure_relaxed_by_DFT": {"cell_angstrom": [[0.0, 5.425, 0.0], [-14.096, 2.713, 0.0], [0.0, 0.0, 28.28]], "elements": ["Hf", "Hf", "Hf", "Hf", "Hf", "Hf", "Hf", "Hf", "Hf", "B", "B", "B", "B", "B", "B", "B", "B", "B", "B", "B", "B", "B", "B", "B", "B", "B", "B", "Hf", "Hf", "Hf", "Hf", "Hf", "Hf", "Hf", "Hf", "Hf", "B", "B", "B", "B", "B", "B", "B", "B", "B", "B", "B", "B", "B", "B", "B", "B", "B", "B", "Hf", "Hf", "Hf", "Hf", "Hf", "Hf", "Hf", "Hf", "Hf", "B", "B", "B", "B", "B", "B", "B", "B", "B", "B", "B", "B", "B", "B", "B", "B", "B", "B", "Au", "Au", "Au", "Au", "Au", "Au", "Au", "Au", "Au", "Au", "Au", "Au", "Au", "Au", "Au", "Au", "Au", "Au", "Au", "Au", "Au", "Au", "Au", "Au", "Au", "Au", "Au", "Au", "Au", "Au", "Au", "Au", "Au", "Au", "Au", "Au", "Au", "Au", "Au", "Au"], "positions_angstrom": [[-10.963, 2.713, 5.5], [-12.529, 5.426, 5.5], [-7.831, 2.713, 5.5], [-9.397, 5.426, 5.5], [-4.698, 2.713, 5.5], [-6.264, 5.426, 5.5], [-14.095, 2.713, 5.5], [-1.566, 2.713, 5.5], [-3.132, 5.426, 5.5], [-10.962, 4.521, 7.176], [-12.529, 7.234, 7.176], [-7.83, 4.521, 7.176], [-9.396, 1.808, 7.176], [-4.698, 4.521, 7.176], [-6.264, 1.808, 7.176], [-14.095, 4.521, 7.176], [-1.566, 4.521, 7.176], [-3.132, 1.808, 7.176], [-9.398, 3.617, 7.176], [-10.964, 6.33, 7.176], [-6.265, 3.617, 7.176], [-7.831, 6.33, 7.176], [-3.133, 3.617, 7.176], [-4.699, 0.905, 7.176], [-12.53, 3.617, 7.176], [-0.0, 3.617, 7.176], [-1.567, 0.905, 7.176], [-10.963, 2.713, 8.914], [-12.529, 5.425, 8.914], [-7.831, 2.713, 8.914], [-9.397, 5.425, 8.914], [-4.698, 2.713, 8.914], [-6.265, 5.425, 8.914], [0.0, 0.0, 8.914], [-1.566, 2.713, 8.914], [-3.132, 5.425, 8.914], [-10.961, 4.521, 10.642], [-12.529, 7.234, 10.642], [-7.83, 4.521, 10.646], [-9.396, 1.809, 10.65], [-4.701, 4.521, 10.644], [-6.266, 1.809, 10.652], [0.0, 1.808, 10.64], [-1.568, 4.521, 10.64], [-3.134, 1.809, 10.645], [-9.396, 3.617, 10.65], [-10.962, 6.331, 10.642], [-6.266, 3.617, 10.652], [-7.831, 6.331, 10.646], [-3.134, 3.617, 10.645], [-4.701, 0.905, 10.644], [-12.529, 3.617, 10.642], [-0.0, 3.618, 10.64], [-1.568, 0.905, 10.64], [-10.969, 2.713, 12.38], [-12.525, 5.426, 12.366], [-7.832, 2.714, 12.397], [-9.394, 5.426, 12.376], [-4.696, 2.713, 12.389], [-6.266, 5.426, 12.38], [-0.006, 0.001, 12.365], [-1.561, 2.713, 12.37], [-3.137, 5.426, 12.37], [-10.969, 4.525, 14.037], [-12.542, 7.229, 14.053], [-7.833, 4.526, 14.051], [-9.41, 7.223, 14.089], [-4.694, 4.526, 14.042], [-6.259, 1.796, 14.1], [-14.09, 4.52, 14.041], [-1.566, 4.523, 14.036], [-3.117, 1.801, 14.068], [-9.411, 3.63, 14.088], [-10.97, 6.327, 14.036], [-6.26, 3.632, 14.1], [-7.834, 6.326, 14.05], [-3.118, 3.626, 14.068], [-4.694, 0.901, 14.042], [-12.544, 3.623, 14.053], [0.004, 3.619, 14.04], [-1.567, 0.904, 14.036], [-10.543, 6.785, 16.194], [-10.531, 9.5, 16.195], [-13.382, 9.498, 16.167], [-16.258, 9.498, 16.174], [-19.079, 9.503, 16.216], [-21.853, 9.501, 16.241], [-13.385, 6.785, 16.166], [-16.249, 6.787, 16.175], [-19.064, 12.219, 16.22], [-21.838, 12.219, 16.243], [-9.17, 5.442, 18.467], [-9.186, 8.155, 18.427], [-12.014, 8.154, 18.402], [-14.829, 8.156, 18.401], [-17.636, 8.158, 18.439], [-20.448, 8.158, 18.481], [-11.977, 10.867, 18.418], [-14.787, 10.869, 18.398], [-17.606, 10.871, 18.412], [-20.44, 10.87, 18.434], [-10.579, 6.81, 20.651], [-10.579, 9.522, 20.651], [-13.398, 9.522, 20.651], [-16.217, 9.522, 20.651], [-19.036, 9.522, 20.651], [-21.856, 9.522, 20.651], [-13.398, 6.81, 20.651], [-16.217, 6.81, 20.651], [-19.036, 12.235, 20.651], [-21.856, 12.235, 20.651], [-9.17, 5.453, 22.701], [-9.17, 8.166, 22.701], [-11.989, 8.166, 22.701], [-14.808, 8.166, 22.701], [-17.627, 8.166, 22.701], [-20.446, 8.166, 22.701], [-11.989, 10.879, 22.701], [-14.808, 10.879, 22.701], [-17.627, 10.879, 22.701], [-20.446, 10.879, 22.701]]}, "work_of_adhesion_is_capped": "The calculated work to part is larger than the metal's own work of cohesion, so the work of adhesion is the latter. The work to part is the interface's, and a margin of under about 0.1 J/m² doesn't settle which would break first.", "run_times": ["search of a film's placings with PET-MAD (121 atoms): 46 s on 16 vCPUs (AMD EPYC).", "r²SCAN+rVV10 relaxation of a slab, 5 runs (40 to 121 atoms): 33 to 306 s each on 16 vCPUs (AMD EPYC, Intel Xeon)."]}